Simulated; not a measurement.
{"formula": "BaSrAuIn", "space_group": "Amm2", "property": "relaxed structure and formation energy", "method": {"name": "r²SCAN", "program": "dft", "known_error": "On alloys and other crystals with few anions or none in our tests, it missed measured formation enthalpies by 0.05 eV per atom and volumes by 1.5% on average. Its competing phases and elements may have used any of our builds. Put on one zero, their energies agreed within 0.13 meV per atom in nine of ten, but about one magnetic run in fifty ended in another state."}, "notes": ["A learned potential took the relaxation's first steps, and DFT finished it. No distortion of lower symmetry was looked for, except any that an order of spins or orbitals brings, so the crystal may be unstable against one.", "The values with spin–orbit coupling rest on a further run, with no atom moved. All the others leave it out.", "The hull is built from a list of measured and predicted phases of these elements, in the same method. Most of those were relaxed by a learned potential and then loosely by DFT, which in a few left the potential's cell as it was.", "In our tests the cohesive energies of 22 transition metals missed by 0.4 eV per atom on average, and a compound carries its elements' errors in proportion.", "The states at the Fermi level are averaged over about 0.1 eV.", "The formation energy is relative to bcc Ba, fcc Sr (ferromagnetic in r²SCAN, unlike the real metal; the moments lower that metal by about 8 meV per Sr atom), fcc Au and tetragonal In.", "Our list of phases has no other structure of this formula, so none was compared."], "structure": {"cell": {"a": 4.928, "b": 4.601, "c": 12.51}, "sites": [["Ba", "2a", 0, 0, 0], ["Sr", "2b", 0.5, 0, 0.2814], ["Au", "2b", 0.5, 0, 0.5906], ["In", "2a", 0, 0, 0.7123]], "relaxed_in": "r²SCAN", "before_relaxation": {"source": "a calculated one from the Alexandria database", "space_group": "Amm2", "cell": {"a": 4.97, "b": 4.571, "c": 12.652}, "sites": [["Ba", "2a", 0, 0, 0], ["Sr", "2b", 0.5, 0, 0.2829], ["Au", "2b", 0.5, 0, 0.5881], ["In", "2a", 0, 0, 0.7146]]}}, "values": {"formation_energy_eV_per_atom": -0.601, "energy_above_hull_meV_per_atom": 100, "cohesive_energy_eV_per_atom": 3.01, "band_gap_eV": 0.0, "states_at_fermi_level_per_eV_per_atom": 0.75, "unenhanced_sommerfeld_coefficient_mJ_per_K2_per_mol_of_atoms": 1.77, "density_g_per_cm3": 6.28, "volume_Å3_per_atom": 35.45, "magnetic_order": "none", "formation_energy_with_spin_orbit_eV_per_atom": -0.608, "band_gap_with_spin_orbit_eV": 0.0, "states_at_fermi_level_with_spin_orbit_per_eV_per_atom": 0.75, "dimensions_of_bonding": 3, "is_polar": true, "nearest_neighbours_Å": {"Au–In": 2.9, "Sr–Au": 3.32, "Ba–In": 3.51}, "neighbours": {"Ba": "3 In (2 at 3.51 and 1 at 3.60 Å), 4 Au at 3.56 Å and 6 Sr (2 at 4.30 and 4 at 4.34 Å)", "Sr": "3 Au (2 at 3.32 and 1 at 3.87 Å), 4 In at 3.48 Å and 6 Ba (2 at 4.30 and 4 at 4.34 Å)", "Au": "2 In at 2.90 Å (117° apart), 3 Sr (2 at 3.32 and 1 at 3.87 Å) and 4 Ba at 3.56 Å", "In": "2 Au at 2.90 Å (117° apart), 4 Sr at 3.48 Å and 3 Ba (2 at 3.51 and 1 at 3.60 Å)"}, "lowest_mixture_of_other_formulas": [{"formula": "SrAu", "space_group": "P2_1/m", "share_of_atoms": 0.5, "formation_energy_eV_per_atom": -0.822, "structure_is_from": "the Materials Project"}, {"formula": "BaIn", "space_group": "Cmcm", "share_of_atoms": 0.5, "formation_energy_eV_per_atom": -0.579, "structure_is_from": "the Materials Project"}], "energy_above_that_mixture_meV_per_atom": 100}, "notes_on_the_results": {"notes": ["No moments survive from a start with parallel spins."]}, "run_times": {"relaxation_and_ground_state": ["The learned potential PET-MAD, first guess at the structure, which DFT may not use (4 atoms): 11 s on 4 vCPUs (Intel Xeon).", "r²SCAN single point, 3 runs (4 atoms): from 5 s (216 k-points, light settings) to 10 s (75 k-points, spin-polarised) on 4 vCPUs (AMD EPYC), summing to 24 s.", "r²SCAN relaxation (4 atoms, 270 k-points, 7 steps): 22 s on 4 vCPUs (AMD EPYC).", "r²SCAN relaxation (4 atoms, 1,512 k-points, 6 steps): 41 s on 16 vCPUs (AMD EPYC).", "r²SCAN single point with band energies (4 atoms, 320 k-points, bands at 284 k-points): 14 s on 4 vCPUs (AMD EPYC).", "r²SCAN single point with density of states (4 atoms, 1,296 k-points): 15 s on 16 vCPUs (AMD EPYC).", "r²SCAN+SOC single point with density of states (4 atoms, 1,296 k-points): 47 s on 16 vCPUs (AMD EPYC).", "Together these used 32 vCPU-minutes."]}}